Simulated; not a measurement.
{"formula": "PbZr3O7", "space_group": "P2_1/m", "property": "Seebeck coefficient against doping and temperature", "of": {"carriers": "holes"}, "method": {"name": "Boltzmann equation at a constant relaxation time, on r²SCAN's bands with spin–orbit coupling", "program": "The DFT code and BoltzTraP2 26.3.1", "known_error": "In our only tests with gaps over 1 eV in r²SCAN, on three oxides and TiCoSb, whose gaps reach 2.2 eV, it fell short of all 14 measured coefficients, typically by a third. Our checks add no k-points between the lines that a note describes, so a value can occasionally be off by several times what they show, above all where many bands cross near an edge, as in a supercell."}, "notes": ["Each mass is that of one parabolic band with as many holes and the same conductivity or Seebeck coefficient.", "While one sign of carrier conducts, the coefficient depends on how the relaxation time changes with energy, and not on its length. The second set of values has scattering in proportion to the density of states, which in doped crystals missed measurements by more, nearly always falling short, and sometimes had the wrong sign.", "The highest power factor is sought among the dopings of 10¹⁷ to 10²¹ per cm³ that give the coefficient the carriers' own sign, and leave the Fermi level within 0.5 eV of the gap.", "Doping only moves the Fermi level in the static crystal's bands, which is crude at 10²¹ per cm³. Phonon drag and polarons are left out, and whether the crystal can be so doped or so heated isn't calculated.", "The remaining notes are on the crystal's structure and ground state.", "The gap in r²SCAN is typically 20 to 30% too narrow, by our tests.", "With spin–orbit coupling a gap in r²SCAN is usually too narrow, so it needn't be nearer the real one than the gap without."], "caution": "Some of these results are doubtful; see the notes after them.", "structure": {"cell": {"a": 7.059, "b": 4.005, "c": 11.647, "beta": 97.64}, "sites": [["Pb", "2e", 0.0164, 0.25, 0.3705], ["Zr", "2e", 0.3125, 0.25, 0.9318], ["Zr", "2e", 0.4498, 0.25, 0.6061], ["Zr", "2e", 0.7623, 0.25, 0.8429], ["O", "2e", 0.0509, 0.25, 0.8592], ["O", "2e", 0.1561, 0.25, 0.5575], ["O", "2e", 0.2455, 0.25, 0.1087], ["O", "2e", 0.4475, 0.25, 0.7863], ["O", "2e", 0.5294, 0.25, 0.4312], ["O", "2e", 0.6391, 0.25, 0.0162], ["O", "2e", 0.7484, 0.25, 0.6712]], "relaxed_in": "r²SCAN", "starting_structure": "a guess, made by putting other elements into another crystal's structure, and relaxing or resizing it with learned potentials"}, "values": {"net_doping_per_cm3": [1e+18, 1e+19, 1e+20, 1e+21], "seebeck_coefficient_microvolt_per_K": {"300 K": [660, 462, 264, 77], "600 K": [715, 517, 318, 120], "900 K": [744, 545, 347, 147]}, "seebeck_coefficient_with_scattering_by_density_of_states_microvolt_per_K": {"300 K": [652, 453, 254, 59], "600 K": [699, 500, 301, 101], "900 K": [733, 534, 336, 140]}, "seebeck_coefficient_by_axis_microvolt_per_K": {"best conducting": {"300 K": [662, 464, 266, 82], "600 K": [723, 525, 327, 132], "900 K": [755, 556, 358, 160]}, "second": {"300 K": [657, 459, 260, 67], "600 K": [700, 502, 303, 96], "900 K": [720, 522, 323, 116]}, "third": {"300 K": [null, null, null, null], "600 K": [null, null, null, null], "900 K": [null, null, null, null]}}, "conductivity_over_relaxation_time_1e18_per_ohm_m_s": {"300 K": [0.011, 0.11, 1.1, 10], "600 K": [0.0097, 0.097, 0.96, 8.5], "900 K": [0.0081, 0.08, 0.8, 7.0]}, "conductivity_over_relaxation_time_by_axis_1e18_per_ohm_m_s": {"best conducting": {"300 K": [0.021, 0.21, 2.1, 19], "600 K": [0.019, 0.19, 1.8, 17], "900 K": [0.016, 0.16, 1.6, 15]}, "second": {"300 K": [0.013, 0.13, 1.3, 11], "600 K": [0.011, 0.11, 1.0, 8.5], "900 K": [0.008, 0.08, 0.78, 6.3]}, "third": {"300 K": [null, null, null, null], "600 K": [null, null, null, null], "900 K": [null, null, null, null]}}, "fermi_level_below_the_valence_band_top_eV": {"300 K": [-0.15, -0.09, -0.02, 0.08], "600 K": [-0.34, -0.22, -0.09, 0.06], "900 K": [-0.54, -0.36, -0.18, 0.03]}, "conductivity_mass_in_electron_masses": {"300 K": [2.5, 2.5, 2.5, 2.8], "600 K": [2.9, 2.9, 2.9, 3.3], "900 K": [3.5, 3.5, 3.5, 4.0]}, "seebeck_mass_in_electron_masses": {"300 K": [3.6, 3.6, 3.5, 2.6], "600 K": [2.8, 2.8, 2.7, 2.3], "900 K": [2.3, 2.3, 2.3, 2.0]}, "highest_power_factor_over_relaxation_time_1e10_W_per_m_K2_s": {"300 K": 9.5, "600 K": 15, "900 K": 16}, "doping_at_that_power_factor_per_cm3": {"300 K": 3e+20, "600 K": 5e+20, "900 K": 6e+20}, "seebeck_coefficient_at_that_power_factor_microvolt_per_K": {"300 K": 172, "600 K": 182, "900 K": 190}, "gap_of_these_bands_eV": 3.24}, "ground_state": {"method": "r²SCAN", "program": "dft", "energy_above_hull_meV_per_atom": 58, "magnetic_order": "none"}, "notes_on_the_results": {"notes": ["The bands have a gap of 3.24 eV, against a gap of 3.54 eV without spin–orbit coupling.", "Within 0.3 eV of their top, the valence bands have maxima at a point near k = (0.5, 0.45, −0.06) (2 valleys). Here k is in the reciprocal axes of the conventional cell. Valleys with a barrier of under 15 meV between them count as one. Where two bands cross, the interpolation can make the crossing look like a valley.", "The sums count the calculated bands' states within 1.2 eV of the band edges, with BoltzTraP2's limit on the Fermi function's argument (fd._FD_XMAX) set to 60. For the second set, our script finds the mean squared velocity at each energy in bins of 0.005 meV, on up to eight randomly shifted k-meshes.", "BoltzTraP2 interpolated the bands from 903 k-points that symmetry leaves distinct, and misses further points near the edges by about 1 meV. The crystal's lattice planes lie up to 11.5 Å apart, so each k-point near a band edge was put on a line of 16 across the zone, at right angles to those planes. As a check, the sums were repeated with lines of half as many, and with a Fourier series that is smoother from one line to the next, each time with other random shifts. That changes the given tables of Seebeck coefficients and conductivities by 2% or less, with a coefficient's size taken as at least 86 μV/K and at most 500. Any that it changes by over 5%, or doesn't give, is null, as is an axis's coefficient wherever its conductivity is. So is any mass or power factor that rests on one, or itself changes by over 10%, or whose best doping isn't settled.", "The values without an axis are for grains of all orientations side by side. In so low a symmetry the axes are the conductivity's principal ones, which are found anew at each doping and temperature. It can conduct under 5% as well along the third as it does at best, so the coefficient there is of little use."]}, "run_times": {"this_property": ["r²SCAN+SOC single point with band energies, 3 runs (22 atoms, 30 k-points): from 41 s (bands at 45 k-points) to 2.5 min (bands at 163 k-points) on 16 vCPUs (Intel Xeon), summing to 4.1 min.", "r²SCAN+SOC single point with band energies, 4 runs (22 atoms, 30 k-points): from 68 s (bands at 174 k-points) to 3.1 min (bands at 175 k-points) on 16 vCPUs (Intel Xeon), summing to 7.2 min.", "BoltzTraP2, band interpolation and Boltzmann transport, 3 runs (22 atoms, 11 bands): from 17 s (459 irreducible k-points) to 30 s (903 irreducible k-points) on 4 vCPUs (AMD EPYC), summing to 71 s.", "BoltzTraP2, band interpolation and search for valleys (22 atoms, 11 bands, 212 irreducible k-points): 2 s on 4 vCPUs (AMD EPYC).", "Together these used 3.1 vCPU-hours."]}}